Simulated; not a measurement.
{"formula": "AgPO2F2", "space_group": "C2/c", "property": "spin–orbit splittings at the band edges", "method": {"name": "r²SCAN with spin–orbit coupling", "program": "dft", "known_error": "In our tests on 11 semiconductors with no atom heavier than tellurium, r²SCAN's split-off energies were typically 5% under the measured ones (in Carrier and Wei, arXiv:cond-mat/0403409), while its gaps are usually too narrow, and its spin splittings have had only one test against measurement (Sakano et al., arXiv:1205.3005)."}, "notes": ["The bands, and so the gap, were made self-consistent with spin–orbit coupling, with no atom moved.", "The crystal has an inversion, which with time reversal keeps every level twofold, so no band's spins are split.", "Coordinates of k are in the reciprocal axes of the conventional cell.", "The remaining notes are on the crystal's structure and ground state.", "r²SCAN puts Cu's and Ag's filled d levels too high, so such a compound's gap is typically 0.8 to 1.5 eV too narrow, and can close."], "structure": {"cell": {"a": 11.615, "b": 24.221, "c": 5.985, "beta": 116.49}, "sites": [["Ag", "8f", 0.0715, 0.0585, 0.0291], ["Ag", "8f", 0.1634, 0.1875, 0.8926], ["P", "4e", 0, 0.1882, 0.25], ["P", "4e", 0, 0.6851, 0.25], ["P", "8f", 0.241, 0.0686, 0.687], ["O", "8f", 0.0034, 0.1574, 0.0375], ["O", "8f", 0.123, 0.2838, 0.8693], ["O", "8f", 0.1351, 0.0383, 0.4774], ["O", "8f", 0.2202, 0.0899, 0.8991], ["F", "8f", 0.0065, 0.3565, 0.559], ["F", "8f", 0.1136, 0.2297, 0.355], ["F", "8f", 0.1367, 0.4673, 0.2137], ["F", "8f", 0.2163, 0.3831, 0.4291]], "relaxed_in": "r²SCAN", "starting_structure": "a calculated one from the Materials Project"}, "values": {"r²SCAN_gap_without_the_coupling_eV": 2.24, "r²SCAN_gap_with_the_coupling_eV": 2.2, "valence_top_at": "zone-boundary point k = (0.5, 0.5, −0.5)", "conduction_bottom_at": "Γ", "valence_spin_splitting_meV": 0, "valence_spin_splitting_coefficient_α_eV_Å": 0, "conduction_spin_splitting_meV": 0, "conduction_spin_splitting_coefficient_α_eV_Å": 0}, "ground_state": {"method": "r²SCAN", "program": "dft", "energy_above_hull_meV_per_atom": 0, "magnetic_order": "none"}, "notes_on_the_results": {"notes": ["Without the coupling, neither edge is a threefold level that lies clear of the other bands, so no split-off energy is given."]}, "run_times": {"this_property": ["r²SCAN+SOC single point with band energies (48 atoms, 12 k-points, with a search for the band edges over many further k-points): 57 s on 16 vCPUs (AMD EPYC)."]}}